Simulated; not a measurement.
{"formula": "Zr4AgIn3", "space_group": "I4/mmm", "property": "Bader charges", "method": {"name": "r²SCAN, with Bader's analysis of the density", "program": "our DFT code", "known_error": "In our tests on over 100 crystals, our DFT code's and VASP's mean charges of an element differed by 0.01 e in the median, and by about 0.3 e at most, in perchlorates, where our DFT code's match a calculation with all the electrons."}, "notes": ["A Bader charge is not an oxidation state: in a salt it's usually smaller, and in an alloy it also counts how the atoms share the space.", "Our own script averages the atoms' charges, and gives any maximum of the density on a bond between two like atoms of a non-metal or metalloid to those atoms.", "Electrons between the atoms, as in an electride, count as an atom's unless the density has a maximum there."], "values": {"mean_charges_e": {"Zr": 0.94, "Ag": -1.12, "In": -0.88}, "mean_basin_volumes_Å3": {"Zr": 18.0, "Ag": 23.6, "In": 25.1}}, "structure": {"cell": {"a": 4.433, "c": 17.408}, "sites": [["Zr", "8g", 0, 0.5, 0.1232], ["Ag", "2a", 0, 0, 0], ["In", "2b", 0, 0, 0.5], ["In", "4e", 0, 0, 0.2497]], "relaxed_in": "r²SCAN", "starting_structure": "a calculated one from the Alexandria database"}, "ground_state": {"method": "r²SCAN", "program": "our DFT code", "energy_above_hull_meV_per_atom": 25, "magnetic_order": "none"}, "run_times": {"this_property": ["Our DFT code, r²SCAN single point with Bader charges (8 atoms, 512 k-points): 24 s on 4 vCPUs (AMD EPYC)."]}}